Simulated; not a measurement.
{"formula": "BN", "space_group": "P6_3/mmc", "property": "core-level shift in X-ray photoemission", "of": {"line": "N 1s", "reference": "TiN, in space group 225"}, "method": {"name": "r²SCAN without spin–orbit coupling, with a core electron taken out of one atom in a supercell of 96 atoms, and the valence electrons relaxed (ΔSCF). Our own script subtracts the reference crystal's result", "program": "VASP 6.6.1, with our DFT code and pydefect 0.10.1 for a charged supercell's images", "known_error": "In our tests on 31 lines of mostly covalent crystals with a gap and no oxygen or halogen, it missed the measured shifts by 0.3 eV on average, usually too high, and by about 0.9 in diamond, AlN and ZnS, while in ionic oxides most shifts were about 1 eV too high."}, "notes": ["The hole leaves the supercell charged. The screening part includes a correction of +0.41 eV for its periodic images, with the electrons' permittivity of 2.3 to 4.3 that our DFT code gives in r²SCAN.", "Counted from the valence band's top, as the known error's measurements of such crystals are too, a shift tells as much of that top as of the atom's charge. Counted from the Fermi level, as most spectra are, the line would lie higher by up to that top's real distance from the conduction band. The top is r²SCAN's, whose error differs between kinds of state, so a small shift between two crystals with unlike tops may be the functional's.", "A positive shift is a higher binding energy than the reference's. The initial-state part is from the level's depth in the ground state, and the screening part is positive where the hole is screened less well than in the reference. Satellites, vibrations and surfaces are left out.", "The level's depth is from the crystal's own cell, and the screening part from two runs of the supercell with the same settings, with the hole and without. There the hole's atom is a species of its own, and the others may have softer PAW files.", "The reference was calculated at its measured structure.", "The remaining notes are on the crystal's structure and ground state.", "The gap in r²SCAN+rVV10 is typically 20 to 30% too narrow, by our tests."], "structure": {"cell": {"a": 2.499, "c": 7.006}, "sites": [["B", "2c", "1/3", "2/3", 0.25], ["N", "2b", 0, 0, 0.25]], "relaxed_in": "r²SCAN+rVV10", "starting_structure": "a calculated one from the Materials Project"}, "values": {"binding_energy_from_the_valence_band_top_eV": 396.84, "binding_energy_shift_eV": -0.33, "initial_state_part_eV": -2.66, "screening_part_eV": 2.34, "counted_from": "the valence band's top", "reference_counted_from": "the Fermi level"}, "ground_state": {"method": "r²SCAN+rVV10", "program": "our DFT code", "energy_above_hull_meV_per_atom": 14, "magnetic_order": "none"}, "notes_on_the_results": {"notes": ["The remaining notes are on the crystal's structure and ground state.", "The crystal lies 14 meV per atom above another structure of this formula, a measured one (COD 9008997) in space group P6_3/mmc too but with its atoms arranged differently."]}, "run_times": {"this_property": ["Our DFT code, r²SCAN DFPT permittivity and Born charges with their ground state (4 atoms, 324 k-points, 324-point k-mesh for the density and further k-points of its own for the field's response): 4 s on 4 vCPUs (AMD EPYC).", "pydefect, image-charge correction: 2 s on 4 vCPUs (AMD EPYC).", "Its runs, timed or not, include those on its reference."]}}